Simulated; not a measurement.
{"material": "amorphous Si₇₄N₁₇H₉ at 2.413 g/cm³", "nominal_atomic_percent": {"H": 9.0, "N": 17.0, "Si": 74.0}, "how_its_cells_were_made": "Learned potentials (NEPs) cooled 6 melts of about 108 atoms (starting temperature 2800 to 3400 K) at 6.7 to 110 K/ps, at the stated density. Of several coolings of each, the amorphous one of lowest energy was annealed by the learned potential PET-MAD. The amorphous ones were 6 from NEP89. VASP, in r²SCAN+rVV10 without spin, then relaxed each glass's atoms at 0 K. Springs hindered gas molecules from forming while it was hot. The density is an input. So fast a quench leaves far more dangling bonds than a real film has, and the composition may really crystallise or unmix.", "cell": "Number 4 of 6. One cell's values scatter about the glass's.", "atoms_in_the_cell": {"H": 10, "N": 18, "Si": 79}, "structure": {"method": "A learned potential's quench, last relaxed in r²SCAN+rVV10 by our DFT code.", "cubic_cell_side_angstrom": 11.952, "positions_angstrom": {"H": [[1.83, 10.8, 1.91], [8.73, 2.96, 8.61], [10.72, 8.44, 11.62], [8.08, 10.29, 4.57], [8.28, 0.62, 5.08], [7.2, 3.88, 3.23], [6.01, 11.56, 4.17], [3.61, 10.23, 3.52], [5.25, 6.15, 2.48], [2.92, 0.03, 1.92]], "N": [[8.65, 6.02, 2.7], [5.54, 3.17, 0.04], [3.56, 2.5, 2.05], [8.87, 3.7, 1.25], [3.63, 10.14, 10.81], [7.56, 1.25, 11.64], [10.31, 10.35, 1.85], [6.13, 11.2, 10.18], [9.06, 1.01, 2.17], [7.49, 10.9, 1.42], [6.09, 1.29, 2.09], [9.74, 6.09, 0.03], [11.03, 7.39, 2.22], [4.33, 0.7, 11.84], [0.17, 6.72, 10.41], [7.93, 4.18, 10.83], [9.07, 10.83, 11.22], [8.57, 8.37, 1.07]], "Si": [[0.02, 1.88, 1.7], [7.76, 11.85, 10.51], [8.56, 1.37, 6.34], [2.1, 0.24, 6.7], [10.5, 7.2, 10.84], [0.81, 6.45, 5.26], [4.93, 11.06, 11.46], [9.89, 7.89, 5.2], [2.38, 10.96, 9.87], [8.99, 7.96, 9.07], [4.83, 9.49, 7.39], [5.98, 10.0, 1.32], [1.18, 8.11, 10.0], [7.49, 5.29, 6.02], [10.62, 11.19, 10.44], [11.08, 6.91, 6.92], [4.16, 1.1, 7.34], [1.92, 4.56, 6.06], [1.33, 2.23, 11.77], [7.94, 9.13, 5.5], [7.69, 4.7, 2.08], [4.96, 7.89, 9.12], [4.61, 9.2, 3.09], [5.59, 8.47, 5.29], [5.29, 6.13, 5.78], [11.03, 10.61, 8.14], [7.01, 7.65, 10.2], [2.98, 3.98, 2.83], [0.43, 8.68, 7.86], [10.46, 0.0, 2.56], [7.56, 0.68, 1.39], [3.59, 2.65, 8.97], [4.7, 4.65, 11.53], [5.38, 0.87, 3.67], [8.88, 9.85, 7.59], [1.38, 0.84, 4.56], [4.21, 6.09, 7.89], [3.46, 8.4, 10.86], [7.54, 5.44, 9.7], [10.99, 3.63, 10.17], [3.97, 4.29, 4.92], [11.61, 9.5, 4.7], [3.27, 8.02, 1.32], [2.27, 5.93, 1.71], [11.49, 9.1, 2.42], [9.4, 4.41, 11.71], [9.5, 6.98, 1.54], [3.15, 1.01, 2.99], [8.96, 5.9, 7.77], [6.91, 2.75, 10.99], [9.19, 5.78, 4.35], [11.19, 11.81, 4.77], [0.59, 10.07, 11.09], [2.55, 10.06, 7.46], [10.72, 2.15, 6.56], [1.61, 8.64, 5.68], [0.5, 3.77, 3.03], [5.42, 4.77, 9.24], [9.91, 3.77, 8.14], [2.28, 4.49, 11.78], [4.87, 1.93, 1.01], [0.83, 5.14, 10.1], [7.99, 11.92, 8.15], [0.25, 6.2, 2.89], [8.91, 10.07, 0.87], [0.15, 0.73, 7.94], [2.35, 4.67, 8.33], [9.81, 2.6, 2.16], [7.0, 3.06, 6.7], [11.7, 1.42, 10.17], [6.91, 8.02, 0.53], [5.74, 11.44, 8.42], [5.16, 2.32, 5.51], [0.54, 2.91, 5.23], [1.44, 9.54, 1.24], [6.0, 2.58, 8.83], [5.95, 5.96, 1.16], [10.05, 3.5, 4.42], [3.05, 1.14, 10.72]]}}, "density": {"method": "It's an input.", "g_per_cm3": 2.41}, "pressure": {"method": "The static pressure at that density, in r²SCAN+rVV10 by our DFT code.", "known_error": "It was within 1.5 GPa of VASP's in 19 films. It depends on the quench, and isn't a prediction of a deposited film's stress.", "gpa": -0.1}, "thermal_conductivity": {"method": "Calculated by the harmonic theory of Allen and Feldman, in r²SCAN+rVV10 without spin, by our plane-wave PAW DFT code. That relaxed the cell's atoms again at its volume, to 0.003 eV/Å, and found its force constants by perturbation theory, at 500 eV and the k-point (¼, ¼, ¼). They were interpolated to 4×4×4 wavevectors. The long-ranged forces of the Born charges are left out in this cell, where the filled and empty levels at that k-point, which may be a defect's, lie within 0.5 eV, and the levels there are smeared by 0.05 eV. A mode's diffusivity sums its couplings to the others by the heat flux, and we gave that sum's delta function a Gaussian's standard deviation of 1.2 meV, which is four spacings of the lower half of the modes. The modes have Bose–Einstein statistics, and the structure is frozen at every temperature. Anharmonicity, the long free paths of sound waves, any electrons' heat and a film's interfaces are left out.", "known_error": "It failed its check, and can read far too low. For 17 films of silicon nitride, silicon and carbon at room temperature, it gave a median 0.7 of the measured value, and 0.4 to 1.0 for eight in ten. It told them apart no better than one constant does. Hydrogenated silicon came out at a third of the measured value, and a bulk diamond-like carbon at under a tenth. Three carbon films read 0.8 to 1.5 at room temperature, and 0.4 to 0.9 at 100 K.", "cautions": ["Some of these results are doubtful; see the notes after them."], "at_300_k_w_per_m_k": 0.703, "along_x_y_and_z_at_300_k_w_per_m_k": [0.708, 0.782, 0.617], "by_temperature_w_per_m_k": {"100 K": 0.392, "150 K": 0.533, "200 K": 0.617, "250 K": 0.669, "300 K": 0.703, "400 K": 0.74, "500 K": 0.76, "600 K": 0.771}, "notes_on_the_results": {"cautions": ["In this cell, halving or doubling the Gaussian changes the value at 100 K by 12%."]}}, "run_times": ["r²SCAN+rVV10 relaxation, perturbation theory and Allen–Feldman sums in our DFT code (107 atoms): 759 s on 16 vCPUs (AMD EPYC)."]}